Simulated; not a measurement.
{"formula": "NaBiF6", "space_group": "R-3", "property": "dielectric response", "method": {"name": "r²SCAN perturbation theory, at 0 K", "program": "dft", "known_error": "In our tests of r²SCAN on salts of Pb or Bi, without spin–orbit coupling, the static permittivity was typically 17% from the measured one and up to 68% (12 crystals), and no electronic permittivity under 10 was compared with a measurement."}, "notes": ["The indices and the reflectance, at normal incidence, hold well below the gap and above the vibrations, and the polarisability is by Clausius and Mossotti's relation. A single permittivity is a mean over directions, and the single index and the reflectance follow from the mean electronic permittivity. The principal indices are listed lowest first, and the birefringence is their spread.", "Tensors have x along a and y in the plane of a and b, and a Born tensor is that of the atom at its site's listed position, with a row for each direction of the field.", "The listed frequencies are harmonic, at Γ and transverse, with each degenerate set given once. Stability away from Γ wasn't calculated.", "The remaining notes are on the crystal's structure and ground state.", "The gap of a halide in r²SCAN is typically 25 to 35% too narrow, by our tests."], "values": {"static_permittivity": 4.2, "electronic_permittivity": 2.08, "ionic_permittivity": 2.13, "refractive_index": 1.44, "principal_refractive_indices": [1.435, 1.445, 1.445], "birefringence": 0.01, "reflectance_below_the_gap": 0.033, "electronic_polarisability_Å3_per_formula_unit": 7.9, "static_permittivity_tensor": [[4.21, 0, 0], [0, 4.21, 0], [0, 0, 4.18]], "electronic_permittivity_tensor": [[2.09, 0, 0], [0, 2.09, 0], [0, 0, 2.06]], "born_charges_e": [{"site": "Na", "mean": 1.19, "tensor": [[1.13, -0.16, 0], [0.16, 1.13, 0], [0, 0, 1.31]]}, {"site": "Bi", "mean": 3.79, "tensor": [[3.89, 0.06, 0], [-0.06, 3.89, 0], [0, 0, 3.6]]}, {"site": "F", "mean": -0.83, "tensor": [[-0.67, 0.15, 0.12], [0.12, -1.0, -0.32], [0.09, -0.29, -0.82]]}], "infrared_active_frequencies_cm-1": [125, 144, 168, 192, 235, 242, 550, 558], "permittivity_that_each_adds": [0.4, 0.2, 0.37, 0.35, 0.45, 0.07, 0.19, 0.09], "other_optical_frequencies_cm-1": [87, 127, 231, 232, 512, 563], "highest_polar_longitudinal_frequency_cm-1": 598}, "structure": {"cell": {"a": 5.311, "c": 15.367}, "sites": [["Na", "3a", 0, 0, 0], ["Bi", "3b", 0, 0, 0.5], ["F", "18f", 0.0118, 0.3121, 0.5761]], "relaxed_in": "r²SCAN", "starting_structure": "a calculated one from the Materials Project"}, "ground_state": {"method": "r²SCAN", "program": "dft", "energy_above_hull_meV_per_atom": 0, "magnetic_order": "none"}, "notes_on_the_results": {"notes": ["Of the 2.13 that the ions add to the mean permittivity, 0.45 comes from the vibration at 235 cm⁻¹ (kinetic energy 51% F, 38% Na and 11% Bi), 0.40 from that at 125 cm⁻¹ (88% F and 11% Na) and 0.37 from that at 168 cm⁻¹ (44% Na, 41% F and 15% Bi). The polar vibrations' mean frequency, weighted by what each adds and taken over inverse squares, is 177 cm⁻¹.", "The lowest optical vibration's kinetic energy is 100% F, and the highest one's 100% F.", "The structure's symmetry forbids piezoelectricity."]}, "run_times": {"this_property": ["r²SCAN DFPT Γ-point phonons, permittivity and Born charges with their ground state (8 atoms, 81 k-points, further k-points of its own for the field's response): 14 s on 16 vCPUs (AMD EPYC)."]}}